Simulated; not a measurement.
{"formula": "CrHfTaO6", "space_group": "P4_2nm", "property": "Bader charges", "method": {"name": "r²SCAN+U (U = 1 eV on Cr), with Bader's analysis of the density", "program": "our DFT code", "known_error": "In our tests on over 100 crystals, our DFT code's and VASP's mean charges of an element differed by 0.01 e in the median, and by about 0.3 e at most, in perchlorates, where our DFT code's match a calculation with all the electrons."}, "notes": ["A Bader charge is not an oxidation state: in a salt it's usually smaller, and in an alloy it also counts how the atoms share the space.", "Our own script averages the atoms' charges, and gives any maximum of the density on a bond between two like atoms of a non-metal or metalloid to those atoms.", "The values leave out spin–orbit coupling.", "The remaining notes are on the crystal's structure and ground state.", "In our tests on oxides, the gap in r²SCAN with a U missed measured ones by 0.5 eV on average, and was about as often too wide as too narrow.", "r²SCAN+U can choose the wrong magnetic order, or give one to a crystal that really has none."], "values": {"mean_charges_e": {"Cr": 1.93, "Hf": 2.75, "Ta": 3.06, "O": -1.29}, "mean_basin_volumes_Å3": {"Cr": 7.9, "Hf": 9.9, "Ta": 9.0, "O": 12.7}}, "structure": {"cell": {"a": 4.713, "c": 9.266}, "sites": [["Cr", "2a", 0, 0, 0], ["Hf", "2a", 0, 0, 0.3308], ["Ta", "2a", 0, 0, 0.6659], ["O", "4c", 0.189, 0.189, 0.8325], ["O", "4c", 0.1984, 0.1984, 0.5078], ["O", "4c", 0.2003, 0.2003, 0.162]], "relaxed_in": "r²SCAN+U (U = 1 eV on Cr)", "starting_structure": "a calculated one from the Alexandria database"}, "ground_state": {"method": "r²SCAN+U", "program": "our DFT code", "energy_above_hull_meV_per_atom": 23, "magnetic_order": "antiferromagnetic"}, "run_times": {"this_property": ["Our DFT code, r²SCAN+U single point with Bader charges (36 atoms, 96 k-points, spin-polarised): 93 s on 16 vCPUs (AMD EPYC)."]}}